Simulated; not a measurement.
{"formula": "C12H11ClN4O2Pd", "space_group": "C2/m", "property": "effective masses", "method": {"name": "r²SCAN+rVV10 without spin–orbit coupling or phonons, as the bare bands' conductivity masses, averaged over each edge's carriers at 300 K", "program": "The DFT code and BoltzTraP2 26.3.1"}, "notes": ["A carrier's mass is the harmonic mean over directions.", "The distance to the next band is the least at one k-point, among the states within 0.1 eV of the edge.", "A density-of-states mass gives the effective density of states at 300 K, and can lie under the conductivity mass where a band isn't parabolic.", "Values are capped at 50 mₑ. A heavier mass is only rough, and the interpolation's noise can make it far too light.", "Coordinates of k are in the reciprocal axes of the conventional cell."], "caution": "Some of these results are doubtful; see the notes after them.", "structure": {"cell": {"a": 13.979, "b": 12.274, "c": 7.871, "beta": 113.17}, "sites": [["Pd", "4i", 0.0904, 0, 0.4078], ["C", "8j", 0.013, 0.332, 0.2874], ["C", "8j", 0.0551, 0.2304, 0.3541], ["C", "8j", 0.0746, 0.1432, 0.8892], ["C", "8j", 0.0766, 0.3376, 0.8729], ["C", "8j", 0.1203, 0.2416, 0.9631], ["C", "8j", 0.1462, 0.2183, 0.5218], ["O", "8j", 0.2435, 0.4023, 0.2793], ["N", "8j", 0.0106, 0.1362, 0.2666], ["N", "8j", 0.1747, 0.1187, 0.5708], ["H", "4i", 0.2613, 0, 0.7274], ["H", "8j", 0.0513, 0.4036, 0.3649], ["H", "8j", 0.1098, 0.069, 0.9601], ["H", "8j", 0.1133, 0.4149, 0.9255], ["H", "8j", 0.1892, 0.2416, 0.0896], ["H", "8j", 0.1875, 0.2882, 0.6028], ["Cl", "4i", 0.2704, 0, 0.2783]], "relaxed_in": "r²SCAN+rVV10", "starting_structure": "a measured one from the Crystallography Open Database"}, "values": {"electron_mass_mₑ": 4.1, "electron_masses_by_direction_mₑ": {"at 7° from c": 2.4, "along b": 4.0, "at 7° from the normal to the bc plane": 17}, "electron_density_of_states_mass_mₑ": 4.9, "effective_density_of_conduction_states_at_300_K_per_cm3": 2.8e+20, "conduction_bottom_at": "near k = (0.59, 0, −0.09)", "distance_to_the_next_conduction_band_eV": 0.19, "hole_mass_mₑ": 35, "hole_masses_by_direction_mₑ": {"along a": 19, "along b": 36, "normal to the ab plane": "over 50"}, "hole_density_of_states_mass_mₑ": 14, "effective_density_of_valence_states_at_300_K_per_cm3": 1.3e+21, "valence_top_at": "zone-boundary point k = (1, 0, −0.5)", "distance_to_the_next_valence_band_eV": 0.56}, "ground_state": {"method": "r²SCAN+rVV10", "program": "dft", "energy_above_hull_meV_per_atom": 333, "magnetic_order": "none"}, "notes_on_the_results": {"notes": ["Holes, whose edge lies at the zone-boundary point k = (1, 0, −0.5): 18.9 mₑ along a, 36.5 along b and 170 normal to the ab plane, with a harmonic mean of 34.8. Their density-of-states mass, with all bands and valleys, is 14.1 mₑ. At the edge's own wavevector, the next band lies 0.56 eV lower. Among the states within 0.1 eV of the edge, that vertical distance is no smaller.", "The gap of these bands, 1.40 eV, is well under HSE06's with spin–orbit coupling, 2.37, so their edges may be other states than the real ones, or have other shapes.", "The remaining notes are on the crystal's structure and ground state.", "In our tests on crystals of molecules, so narrow a gap in r²SCAN+rVV10 was typically 25 to 40% narrower than HSE06's."], "on_the_method": {"known_error": "We have no test on crystals of molecules or on bands as narrow as its electrons' and holes', whose masses depend strongly on the functional, and whose real carriers often hop as small polarons."}}, "run_times": {"this_property": ["r²SCAN+rVV10 single point with band energies, 5 runs (62 atoms, 18 k-points): from 10 s (bands at 2 k-points) to 63 s (bands at 320 k-points) on 16 vCPUs, summing to 3.1 min.", "BoltzTraP2, band interpolation and Boltzmann transport (62 atoms, 3 bands, 214 irreducible k-points): 2 s on 4 vCPUs (AMD EPYC).", "Together these used 50 vCPU-minutes."]}}